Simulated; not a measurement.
{"formula": "AlSiSe", "space_group": "R-3m", "property": "infrared spectrum", "method": {"name": "r²SCAN+rVV10, from the harmonic vibrations at Γ and the Born charges, with the response to a field in r²SCAN", "program": "dft", "known_error": "In our tests of r²SCAN on 200 measured infrared and Raman lines of 41 crystals, half of the frequencies were within 1.6% and nine in ten within 7%, soft ones worst, but no intensity was compared with a measurement."}, "notes": ["By symmetry, the optical modes are 3A1g + 3Eg, seen in Raman spectra alone; and 2A2u + 2Eu, seen in infrared spectra alone.", "Only a few kinds of bond are examined in naming a mode's motion, so it may also stretch others.", "The lines are at their harmonic, transverse frequencies. Stability away from Γ wasn't calculated. Intensities are areas, averaged over directions and for a mole of the formula as it's written. A relative one has the largest as 100, and is null where symmetry forbids the line. Brackets give the direction of the field that is absorbed. Only the main shares of the kinetic energy are given.", "The remaining notes are on the crystal's structure and ground state.", "The gap in r²SCAN+rVV10 is typically 20 to 30% too narrow, by our tests."], "values": {"infrared_active_lines": 4, "strongest_line_cm-1": 295, "its_intensity_km_per_mol": 503, "total_intensity_km_per_mol": 603, "highest_polar_longitudinal_frequency_cm-1": 459, "lines": [{"frequency_cm-1": 56, "symmetry": "Eg", "relative_intensity": null, "raman_active": true, "kinetic_energy": "Se 77%, Al 23%"}, {"frequency_cm-1": 94, "symmetry": "Eu (⊥ c)", "relative_intensity": 0, "raman_active": false, "kinetic_energy": "Si 79%, Se 17%"}, {"frequency_cm-1": 108, "symmetry": "A1g", "relative_intensity": null, "raman_active": true, "kinetic_energy": "Se 87%"}, {"frequency_cm-1": 213, "symmetry": "A2u (∥ c)", "relative_intensity": 2, "raman_active": false, "kinetic_energy": "Si 53%, Se 38%"}, {"frequency_cm-1": 295, "symmetry": "Eu (⊥ c)", "relative_intensity": 100, "raman_active": false, "kinetic_energy": "Al 76%, Se 24%"}, {"frequency_cm-1": 297, "symmetry": "Eg", "relative_intensity": null, "raman_active": true, "kinetic_energy": "Al 77%, Se 23%"}, {"frequency_cm-1": 349, "symmetry": "A1g", "relative_intensity": null, "raman_active": true, "kinetic_energy": "Al 55%, Si 34%"}, {"frequency_cm-1": 447, "symmetry": "A2u (∥ c)", "relative_intensity": 18, "raman_active": false, "kinetic_energy": "Al 71%, Si 26%", "motion": "stretches Al–Si"}, {"frequency_cm-1": 502, "symmetry": "Eg", "relative_intensity": null, "raman_active": true, "kinetic_energy": "Si 100%", "motion": "stretches Si–Si"}, {"frequency_cm-1": 504, "symmetry": "A1g", "relative_intensity": null, "raman_active": true, "kinetic_energy": "Si 65%, Al 34%", "motion": "stretches Al–Si"}]}, "structure": {"cell": {"a": 3.802, "c": 33.659}, "sites": [["Al", "6c", 0, 0, 0.2508], ["Si", "6c", 0, 0, 0.1787], ["Se", "6c", 0, 0, 0.3831]], "relaxed_in": "r²SCAN+rVV10", "starting_structure": "a calculated one, made by putting other elements into a structure from the Materials Project or the Crystallography Open Database and relaxing it with the learned potential PET-OMat"}, "ground_state": {"method": "r²SCAN+rVV10", "program": "dft", "energy_above_hull_meV_per_atom": 0, "magnetic_order": "none"}, "notes_on_the_results": {"notes": ["The Born charges, as means over directions and each element's atoms, are 2.03 for Al, −0.23 for Si and −1.80 for Se. A line's dipole needn't follow from the mean Born charges, since their principal values run from 1.49 to 2.31 for Al and from −2.18 to −1.04 for Se."]}, "run_times": {"this_property": ["r²SCAN+rVV10 finite-difference Γ-point phonons with their ground state (6 atoms, 98 k-points): 15 s on 16 vCPUs (AMD EPYC).", "r²SCAN DFPT permittivity and Born charges with their ground state (6 atoms, 98 k-points, 392-point k-mesh for the density and further k-points of its own for the field's response): 52 s on 4 vCPUs (AMD EPYC).", "Together these used 7.5 vCPU-minutes."]}}